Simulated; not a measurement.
{"film": "amorphous In–Ga–Zn oxide (In:Ga:Zn = 5:1:6)", "defect": "an oxygen vacancy", "method": "Plane-wave PAW DFT in VASP 6.6.1, with the potentials In_d, Ga_d_GW, Zn, O and H, at 450 eV, in a periodic amorphous cell of about 72 metal atoms, made self-consistent at the one k-point (¼, ¼, ¼). Each run begins with a rough one in PBEsol, which in a charged cell gives a BRMIX warning, as it starts from neutral atoms. Every run is a single point at a structure that r²SCAN relaxed in our DFT code, in a cell that a learned potential had quenched. A defect's structure is a minimum from a search about one site. It needn't be the lowest there, nor its charge the stable one. The cell has one defect for about 100 O, and a uniform background cancels any charge. Its O are matched to the perfect film's by the least movement, which also names any vacant site, and a distance from the defect is from the nearest of that site and its H. r²SCAN and LAK are meta-GGAs, and HSE06 is a screened hybrid. A quadrupole coupling, as NMR sees it, is C_Q = eQV_zz/h, where V_zz is the largest principal value in size of the electric field gradient at the nucleus, with the atoms at rest and no spin. η is that tensor's asymmetry, from 0 to 1, and near 1 the sign of C_Q means little. Q is 2.85783 for ²H, −25.58 for ¹⁷O, 772 for ¹¹⁵In, 107 for ⁷¹Ga and 122 for ⁶⁷Zn, in mb (Pyykkö, Mol. Phys. 116, 1328, 2018), the last good to 8%. The cores are frozen, so their polarisation is left out. The atoms described are any H, any hydroxyl's O, the nearest metal to any H on metal and, where electrons are trapped, the nearby metal or pair of metals whose spheres gain most s electrons in r²SCAN. Beside an H, those must also match the metals that hold the electrons in our DFT code. If that leaves no O or no metal, the most changed one is added, which is that within 4 Å whose 1s level the defect moves most, up or down. In, Ga and Zn count as bonded to O within 2.65, 2.35 and 2.5 Å, and to H within 2.45, 2.2 and 2.25, and H to O within 1.3.", "film's_making": "The film is modelled by 7 cubic, periodic and stoichiometric cells of 162 atoms, with no surface and no hydrogen of their own. A learned potential cooled each from a melt, at 10 K/ps from 1,900 to 700 K, at no pressure. 1 more of this film's cells was dropped for beginning to crystallise. r²SCAN relaxed the cells to zero pressure, though a cube keeps a shear stress of about 1 GPa, and aged them: it put a vacancy (neutral, and +2) or a proton at each O, or a hydride beside each metal atom, relaxed, undid that and relaxed again, and kept any form that was over 0.04 eV lower with no O–O or metal–metal bond. A wider search can still find lower ones. A sputtered or ALD film isn't made so, and its structure may differ.", "known_errors": "Against PySCF's r²SCAN with all electrons in 11 small molecules, the gradients at In, Ga and Zn were on average 10 to 12% too small with the usual potentials, and 2 to 4% with semicore ones, which free the next s and p shells. With either they were about 4% too small at O, and 3% too large at H. In four cells of amorphous InGaZnO₄, semicore potentials raised In's by 10%, Ga's by 9% and Zn's by 4%. No value here is corrected for that. In five defects' cells with the usual potentials, a cutoff of 600 eV or four k-points moved an element's in r²SCAN by under 1% on average. No larger cell was tried, and no second code has repeated a film.", "lab_check": "Against seven measured couplings of Zn, Ga and O in crystalline oxides and hydroxides, r²SCAN's median miss was 20%, which misses our bar of 15%, LAK's 20% and HSE06's 18%. r²SCAN's were 20 to 26% too small at three Ga, 43% at the one Zn, and up to 17% too large at three O. With semicore potentials, which we tried afterwards, its median miss was 18%. We found none at In or H, or in a film.", "series": "Quadrupole couplings: oxygen vacancies in amorphous In–Ga–Zn oxide (In:Ga:Zn = 5:1:6)", "cell": {"name": "cell 1, site 138", "atoms_with_no_defect": "In30 Ga6 Zn36 O90", "side_Å": 12.66, "film's_density_g/cm³": 6.14}, "charge": "+2", "metals_about_the_vacant_site_in_the_perfect_film": "In4", "atoms_within_4_Å_of_the_defect_or_described_below,_by_their_numbers_in_this_cell,_xyz_in_Å": "the vacant site: 0.00 0.00 0.00; In 7: 1.30 -1.11 -0.31; O 125: -0.93 -1.37 0.63; O 73: -0.02 -0.58 -1.90; In 20: -1.94 -0.16 -0.82; O 119: 1.90 1.09 -0.53; In 4: -0.61 0.00 2.17; O 139: -1.93 1.10 0.96; In 12: 0.46 1.51 -1.98; O 144: -1.60 1.79 -1.55; O 130: 1.04 1.07 2.72; O 116: 2.41 -1.35 1.43; Zn 49: -1.47 2.87 0.33; O 138: 1.28 -3.27 -0.57; Zn 55: 2.93 0.29 2.28; Zn 54: 1.50 2.90 1.97; Zn 46: -0.62 -2.09 -3.13; O 80: 3.30 -1.47 -1.31; O 124: -1.66 -3.04 -1.86; In 14: -1.90 -3.24 1.33; O 76: -0.05 -3.08 2.54", "about_this_form": ["The film doesn't go back once this defect is undone, so its changes include a lasting rearrangement."], "nuclei": [{"nucleus": "¹⁷O of atom 125", "is": "the most changed O within 4 Å", "neighbours_(and_how_many_O_each_metal_has)": "In at 2.09 Å (4 O), In at 2.15 Å (5 O), In at 2.21 Å (5 O), In at 2.44 Å (6 O)", "from_the_defect_Å": 1.77, "in_the_perfect_film": "In at 2.10 Å (5 O), In at 2.10 Å (5 O), In at 2.19 Å (5 O), In at 2.60 Å (6 O)", "moved_from_there_Å": 1.38, "in_the_perfect_film_in_r²SCAN": {"C_Q_MHz": 3.53, "η": 0.23}, "C_Q_MHz": {"r²SCAN": -3.01, "LAK": -2.94, "HSE06": -3.11}, "η": {"r²SCAN": 0.82, "LAK": 0.77, "HSE06": 0.86}}, {"nucleus": "¹¹⁵In of atom 7", "is": "the most changed metal within 4 Å", "neighbours": "O at 2.08, 2.13, 2.18, 2.26, 2.28 and 2.44 Å; nearest metal In at 3.17 Å", "from_the_defect_Å": 1.74, "in_the_perfect_film": "O at 2.06, 2.09, 2.16, 2.18, 2.27 and 2.33 Å; nearest metal In at 2.97 Å", "moved_from_there_Å": 0.44, "in_the_perfect_film_in_r²SCAN": {"C_Q_MHz": -179, "η": 0.52}, "C_Q_MHz": {"r²SCAN": -247, "LAK": -246, "HSE06": -262}, "η": {"r²SCAN": 0.94, "LAK": 0.94, "HSE06": 0.95}}], "other_atoms_within_4_Å": {"columns": "the atom (and its neighbours), its distance from the defect in Å, C_Q in MHz in the perfect film in r²SCAN, the same here in r²SCAN, LAK and HSE06, and η here in r²SCAN", "rows": ["O 73 (In3Zn, was In4Zn) 1.99 -1.73 1.81 1.68 1.84 0.49", "In 20 (5 O) 2.12 331 189 188 199 0.12", "O 119 (In3, was In3Zn) 2.25 3.44 4.61 4.24 4.92 0.59", "In 4 (4 O, was 5 O) 2.25 369 266 262 282 0.66", "O 139 (In2Zn2) 2.42 2.00 1.99 1.95 2.02 0.48", "In 12 (5 O, was 6 O) 2.53 69 -96 -95 -102 0.86", "O 144 (In2Zn2) 2.86 1.94 2.03 1.96 2.12 0.86", "O 130 (InZn3) 3.11 2.75 3.69 3.55 3.81 0.76", "O 116 (In2Zn) 3.11 2.14 2.93 2.69 3.09 0.60", "Zn 49 (4 O) 3.24 -19.8 43.1 44.0 43.3 0.40", "O 138 (In4) 3.56 4.19 3.44 3.22 3.64 0.60", "Zn 55 (4 O) 3.72 22.4 23.4 23.9 24.1 0.69", "Zn 54 (5 O) 3.81 -16.8 -11.5 -11.8 -11.8 0.63", "Zn 46 (4 O) 3.81 27.2 -31.3 -31.6 -33.0 0.68", "O 80 (In3Zn) 3.84 2.03 2.48 2.37 2.54 0.46", "O 124 (InGaZn) 3.93 3.67 4.21 3.94 4.41 0.78", "In 14 (5 O) 3.98 -238 -228 -225 -240 0.80", "O 76 (In2Ga) 3.99 3.64 3.75 3.42 4.03 0.30"]}, "run_times": ["r²SCAN ground state, with core levels and field gradients, in VASP, 2 runs (161 to 162 atoms): 659 to 756 s each on 16 vCPUs (AMD EPYC).", "LAK ground state, with core levels and field gradients, in VASP (161 atoms): 704 s on 16 vCPUs (Intel Xeon).", "HSE06 ground state, with core levels and field gradients, in VASP (161 atoms): 3,138 s on 16 vCPUs (AMD EPYC)."]}